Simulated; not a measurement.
{"formula": "FeNi2PdN", "space_group": "P4/mmm", "property": "magnetic ground state among collinear orders", "method": {"name": "r²SCAN", "program": "dft", "known_error": "On metals of V to Ni other than oxides and halides in our tests, it told rightly whether a magnet has a net moment or is an antiferromagnet in 82 of 96, made strong magnets' net moments 14% too large on average, and gave moments to 13 of 22 that have no magnetic order. Its competing phases and elements may have used any of our builds. Put on one zero, their energies agreed within 0.13 meV per atom in nine of ten, but about one magnetic run in fifty ended in another state."}, "notes": ["The moments are spins alone, and a site's is that within a sphere whose radius is about 0.4 of its atom's shortest bond.", "Moments that are too large can reverse the polarisation's sign, as they do in iron.", "In our tests r²SCAN made most magnetic metals' net moments too large, a few by over half. A weak moment can be several times too large, and even a large one may not be real."], "caution": "Some of these results are doubtful; see the notes after them.", "values": {"magnetic_order": "ferromagnetic", "kind_of_order_is_decided_in_this_method": true, "net_moment_μB_per_formula_unit": 4.32, "magnetisation_T": 0.92, "site_moments_μB": {"Fe": 2.88, "Ni": 0.47, "Pd": 0.35}, "spin_polarisation_at_fermi_level_percent": -61, "list_of_orders": [{"order": "parallel spins", "energy_meV_per_magnetic_atom": 0}, {"order": "spins opposed in none of the Fe–Fe pairs at 3.77 Å and half at 3.85 Å", "energy_meV_per_magnetic_atom": 45}, {"order": "spins opposed in none of the Fe–Fe pairs at 3.77 Å and all at 3.85 Å", "energy_meV_per_magnetic_atom": 90}, {"order": "spins opposed in half of the Fe–Fe pairs at 3.77 Å and all at 3.85 Å", "energy_meV_per_magnetic_atom": 93}]}, "structure": {"cell": {"a": 3.773, "c": 3.854}, "sites": [["Fe", "1a", 0, 0, 0], ["Ni", "2e", 0, 0.5, 0.5], ["Pd", "1c", 0.5, 0.5, 0], ["N", "1b", 0, 0, 0.5]], "relaxed_in": "r²SCAN", "starting_structure": "a calculated one from the Alexandria database"}, "ground_state": {"method": "r²SCAN", "program": "dft", "energy_above_hull_meV_per_atom": 0}, "notes_on_the_results": {"notes": ["By their coarse meshes of k-points, the list's energies can be several meV off.", "The polarisation is averaged over about 0.1 eV, and is negative since it favours the minority spin.", "The pairs that N bridges at over 140° are Ni–N–Ni at 3.77 Å (180°); and Fe–N–Fe at 3.85 Å (180°).", "This is the lowest state found from nine collinear starts. The list's distances and energies, per Fe, are from rougher runs with fewer k-points, on the structure relaxed from parallel spins. With the two compared states relaxed and with the full k-points, the best other state of short period (spins opposed in none of the pairs at 3.77 Å and all at 3.85 Å) lies 85 meV per Fe higher. An order that turns over less often, as with two layers up and two down, or unevenly, as with one spin in four, lies closer to parallel spins, at +43 meV per Fe with the full k-points, but isn't counted as the best other state. The list leaves out further states, from +99 up."]}}